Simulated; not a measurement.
{"formula": "MgSn3Br8", "space_group": "C222", "property": "spin–orbit splittings at the band edges", "method": {"name": "r²SCAN with spin–orbit coupling", "program": "dft", "known_error": "In our tests on 11 semiconductors with no atom heavier than tellurium, r²SCAN's split-off energies were typically 5% under the measured ones (in Carrier and Wei, arXiv:cond-mat/0403409), while its gaps are usually too narrow, and its spin splittings have had only one test against measurement (Sakano et al., arXiv:1205.3005)."}, "notes": ["The bands, and so the gap, were made self-consistent with spin–orbit coupling, with no atom moved.", "Coordinates of k are in the reciprocal axes of the conventional cell.", "The remaining notes are on the crystal's structure and ground state.", "The gap of a halide in r²SCAN+rVV10 is typically 25 to 35% too narrow, by our tests.", "With spin–orbit coupling a gap in r²SCAN+rVV10 is usually too narrow, so it needn't be nearer the real one than the gap without."], "structure": {"cell": {"a": 8.204, "b": 11.652, "c": 8.368}, "sites": [["Mg", "2a", 0, 0, 0], ["Sn", "2d", 0, 0, 0.5], ["Sn", "4k", 0.25, 0.25, 0.2461], ["Br", "4g", 0, 0.2305, 0], ["Br", "4h", 0, 0.2566, 0.5], ["Br", "8l", 0.2357, -0.0037, 0.2262]], "relaxed_in": "r²SCAN+rVV10", "starting_structure": "a calculated one from the Alexandria database"}, "values": {"r²SCAN_gap_without_the_coupling_eV": 1.47, "r²SCAN_gap_with_the_coupling_eV": 1.33, "valence_top_at": "near k = (0, 0.04, 0)", "conduction_bottom_at": "near k = (0, 0.92, 0)", "valence_spin_splitting_meV": 3, "valence_spin_splitting_coefficient_α_eV_Å": 0.09, "conduction_spin_splitting_meV": 8, "conduction_spin_splitting_coefficient_α_eV_Å": 0.21}, "ground_state": {"method": "r²SCAN+rVV10", "program": "dft", "energy_above_hull_meV_per_atom": 58, "magnetic_order": "none"}, "notes_on_the_results": {"notes": ["Without the coupling, neither edge is a threefold level that lies clear of the other bands, so no split-off energy is given.", "Spins at the valence edge: the band's two branches lie 2.8 meV apart. The edge lies 0.022 Å⁻¹ from Γ, where time reversal makes them meet, and under 1 meV higher than the band there. Near Γ they part by 2αk, with a linear coefficient α of 0.09 eV Å along [0 0 1] and 0.07 across it. The spins point towards the point or away from it, in a radial pattern, one way where k lies along [1 0 0] and the other way where it lies across that. Their component along any one axis makes up at most 46% of their squared length, with each direction of k weighted by its splitting squared. Rashba's pattern makes up 0% of the spins' squared length, with the same weights.", "Spins at the conduction edge: the band's two branches lie 8.4 meV apart. The edge lies 0.045 Å⁻¹ from the zone-boundary point k = (0, 1, 0), where time reversal makes them meet, and 1.3 meV lower than the band there. Near that point they part by 2αk, with a linear coefficient α of 0.21 eV Å along [1 0 0], 0.09 along [0 1 0], and next to nothing at right angles to both. The edge's offset is partly in a direction with less splitting, and parts the levels only as 0.020 Å⁻¹ would at the largest α. The spins point towards the point or away from it, in a radial pattern. Their component along any one axis makes up at most 58% of their squared length, with each direction of k weighted by its splitting squared. Rashba's pattern makes up 0% of the spins' squared length, with the same weights."]}, "run_times": {"this_property": ["r²SCAN single point, 2 runs (12 atoms): 24 s (36 k-points) and 29 s (128 k-points) on 4 vCPUs (Intel Xeon).", "r²SCAN single point with band energies, 4 runs (12 atoms, 36 k-points): from 17 s (bands at 10 k-points) to 49 s (bands at 32 k-points) on 4 vCPUs (Intel Xeon), summing to 1.8 min.", "r²SCAN+SOC single point with band energies (12 atoms, 36 k-points, with a search for the band edges over many further k-points): 59 s on 16 vCPUs (Intel Xeon).", "Together these used 26 vCPU-minutes."]}}